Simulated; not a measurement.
{"formula": "CaPtF6", "space_group": "P-31c", "property": "large polarons", "method": {"name": "r²SCAN, by Fröhlich's model and Feynman's solution of it, from the band masses, the Born charges and the vibrations at Γ", "program": "dft", "known_error": "In our tests on six simple semiconductors and halides, the electrons' coupling lay within 20% of the value that follows from measurements in five (listed by Devreese, arXiv:cond-mat/0004497) and was half of it in CuCl (whose measured phonon we took from memory), and holes, edges of d or f bands and compounds of Pb, Bi or Po weren't tested."}, "notes": ["Spin–orbit coupling is left out. Where an edge is made of the levels of Pt, other than s levels, it can change that carrier's mass severalfold, and the other values change with the mass.", "Masses are in electron masses, at the polar phonons' energy from each band edge, and α is the Fröhlich coupling. The model leaves out short-range forces, which can trap a carrier whatever its α.", "The remaining notes are on the crystal's structure and ground state.", "In our tests on compounds of Rh, Ir, Pd, Pt or Au with oxygen or a halogen, the gap in r²SCAN was typically 30 to 50% narrower than HSE06's, which may itself be too wide.", "With spin–orbit coupling a gap in r²SCAN is usually too narrow, so it needn't be nearer the real one than the gap without."], "values": {"electron_frohlich_coupling": 8.37, "electron_polaron_binding_meV": null, "electron_polaron_mass_m_e": null, "hole_frohlich_coupling": 9.83, "hole_polaron_binding_meV": null, "hole_polaron_mass_m_e": null, "mean_longitudinal_polar_phonon_meV": 51}, "structure": {"cell": {"a": 5.175, "c": 9.996}, "sites": [["Ca", "2c", "1/3", "2/3", 0.25], ["Pt", "2b", 0, 0, 0], ["F", "12i", -0.0024, 0.3013, 0.1148]], "relaxed_in": "r²SCAN", "starting_structure": "a calculated one from the Alexandria database"}, "ground_state": {"method": "r²SCAN", "program": "dft", "energy_above_hull_meV_per_atom": 0, "magnetic_order": "none"}, "notes_on_the_results": {"notes": ["ε∞ is 2.42 and ε₀ is 4.70, and 1/ε∞ − 1/ε₀, as a mean over directions, is 0.201. The longitudinal polar modes that screen most lie between 26 and 80 meV. One mean stands for them only roughly.", "Electrons, at M: the conductivity mass is 5.6, and α uses ⟨√m⟩² = 6.2. Summed over the polar modes, α is 8.37, and with a mean phonon of 51 meV the length √(ħ/2mω) is 3.5 Å. The polaron is bound by 523 meV, and its mass is 410. With the band's anisotropy, the coupling adds to the polaron's mass, to first order, as α = 11.77 would in a round band. By direction and band, the masses run from about 1.9 to 22 or more, so one mass stands for them only roughly. The polaron's binding and mass count as no value, since so strongly coupled a carrier may well trap itself and hop, which a large polaron's model doesn't describe. Many carriers would lie further from the edge than the band was followed, so the conductivity mass and the polaron's mass are rough.", "Holes, at M: the conductivity mass is 7.2, and α uses ⟨√m⟩² = 8.5. Summed over the polar modes, α is 9.83, and with a mean phonon of 50 meV the length √(ħ/2mω) is 3.0 Å. The polaron is bound by 662 meV, and its mass is 1500. With the band's anisotropy, the coupling adds to the polaron's mass, to first order, as α = 14.15 would in a round band. By direction and band, the masses run from about 2.9 to 63 or more, so one mass stands for them only roughly. The polaron's binding and mass count as no value, since so strongly coupled a carrier may well trap itself and hop, which a large polaron's model doesn't describe. Many carriers would lie further from the edge than the band was followed, so the conductivity mass and the polaron's mass are rough.", "Each band within 0.12 eV of an edge is calculated out to 0.4 Å⁻¹ from it, and interpolated smoothly between the calculated directions. The conductivity mass is from the carriers' mean squared speed in those bands, by Boltzmann's weights. Their kT is set to two fifths of the phonons' energy, so that a parabolic band's current would be carried at that energy.", "For the coupling and the range of masses, a band is taken as a parabola in each direction, which understates α and the polaron's mass where it flattens further out. Where it doesn't reach the phonons' energy, the parabola is fitted where it comes nearest to that, and is rough. In the coupling, a split-off band counts by its Boltzmann factor at 300 K, or is left out if it's over 0.04 eV away and flat in some direction. A polaron's mass is the conductivity mass times the factor that Feynman's whole solution gives for the ellipsoid that best fits its band."]}, "run_times": {"this_property": ["r²SCAN DFPT Γ-point phonons, permittivity and Born charges with their ground state (16 atoms, 48 k-points, further k-points of its own for the field's response): 34 s on 16 vCPUs (Intel Xeon).", "r²SCAN single point with band energies (16 atoms, 48 k-points, bands at 98 k-points): 5 s on 16 vCPUs (AMD EPYC).", "Together these used 10 vCPU-minutes."]}}